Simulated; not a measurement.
{"formula": "RaMn(CO3)F2", "space_group": "P6_3/m", "property": "effective masses", "method": {"name": "r²SCAN+U without spin–orbit coupling or phonons, as the bare bands' conductivity masses, averaged over each edge's carriers at 300 K", "program": "The DFT code and BoltzTraP2 26.3.1"}, "notes": ["A carrier's mass is the harmonic mean over directions.", "The distance to the next band is the least at one k-point, among the states within 0.1 eV of the edge.", "The masses are averaged over magnetic domains.", "The moments are held in their order, which a real crystal may have lost at 300 K. Another order, even of nearly the same energy, can halve or double a heavy mass.", "Values are capped at 50 mₑ. A heavier mass is only rough, and the interpolation's noise can make it far too light.", "These masses can depend strongly on the U, and with the same U two codes differed by a quarter in one of our tests. Real carriers in such a crystal may hop as small polarons, which are left out.", "The remaining notes are on the crystal's structure and ground state.", "Nearly all the compounds of Ra from which the hull is built are copies of like elements' compounds, so a missing competing phase is likelier than usual.", "In our tests on oxides of divalent Mn or Ni, the gap in r²SCAN with a U was mostly too narrow, by up to 1.8 eV.", "r²SCAN+U can choose the wrong magnetic order, or give one to a crystal that really has none."], "caution": "Some of these results are doubtful; see the notes after them.", "values": {"electron_mass_mₑ": 0.51, "electron_masses_by_direction_mₑ": {"in the ab plane": 0.46, "along c": 0.65}, "electron_density_of_states_mass_mₑ": 0.5, "effective_density_of_conduction_states_at_300_K_per_cm3": 8.9e+18, "distance_to_the_next_conduction_band_of_its_spin_eV": 0.15, "hole_mass_mₑ": 43, "hole_masses_by_direction_mₑ": {"in the ab plane": "over 50", "along c": 29}, "hole_density_of_states_mass_mₑ": 24, "effective_density_of_valence_states_at_300_K_per_cm3": 2.9e+21, "distance_to_the_next_valence_band_of_its_spin_eV": 0.0}, "structure": {"cell": {"a": 4.971, "c": 10.152}, "sites": [["Ra", "2b", 0, 0, 0], ["Mn", "2c", "1/3", "2/3", 0.25], ["C", "2d", "2/3", "1/3", 0.25], ["O", "6h", 0.378, 0.124, 0.25], ["F", "4f", "1/3", "2/3", 0.0474]], "relaxed_in": "r²SCAN+U (U = 1.7 eV on Mn)", "starting_structure": "a guess, made by putting other elements into another crystal's structure, with its cell estimated from like compounds, by learned potentials and a fit to DFT's volumes"}, "ground_state": {"method": "r²SCAN+U", "program": "dft", "energy_above_hull_meV_per_atom": 0, "magnetic_order": "antiferromagnetic"}, "notes_on_the_results": {"notes": ["Holes: 58 mₑ in the ab plane and 28.6 along c, with a harmonic mean of 43.1. Their density-of-states mass, with all bands and valleys, is 23.7 mₑ. Two bands of one spin meet at the edge, to within 5 meV.", "The magnetic cell is twice as large as the crystal's primitive cell. That folds the bands, so the next band can be the same one, brought from another wavevector."], "on_the_method": {"known_error": "We have no test on magnets or on bands as narrow as its holes', whose masses depend strongly on the functional and the U, and whose real carriers often hop as small polarons."}}, "run_times": {"this_property": ["r²SCAN+U single point with band energies, 6 runs (32 atoms, 128 k-points, spin-polarised): from 2.1 min (bands at 128 k-points) to 9.4 min (bands at 320 k-points) on 16 vCPUs, summing to 29 min.", "BoltzTraP2, band interpolation and Boltzmann transport (32 atoms, 12 bands, 313 irreducible k-points): 16 s on 4 vCPUs (AMD EPYC).", "Together these used 7.7 vCPU-hours."]}}